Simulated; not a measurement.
{"formula": "Li2MnNpCl8", "space_group": "P2/m", "property": "refractive index and optical absorption", "method": {"name": "r²SCAN+U+rVV10 by independent particles, moved to HSE06's gap, without excitons, local fields, phonons or spin–orbit coupling", "program": "dft", "known_error": "We have no test on magnets, and in our tests on 54 other crystals with direct gaps over 1.2 eV, it missed the refractive index measured below the gap by 3% on average."}, "notes": ["Spin–orbit coupling, which is left out, splits a partly filled f shell, and may change the gap and this spectrum markedly.", "The onsets share the error of HSE06's gap. We have no test on such magnets, and in our tests on four magnetic dioxides of actinides HSE06 missed the measured gap by 0.3 eV on average.", "The remaining notes are on the crystal's structure and ground state.", "A partly filled 5f shell has several states in r²SCAN, and a calculation can end in one that is up to 0.1 eV per atom above the lowest, with another gap and another ranking of the magnetic orders.", "The ground state's moments on neptunium are the spins alone, without the orbital moments that spin–orbit coupling brings. The real moments on neptunium, and their order, may be quite different, or they may vanish.", "r²SCAN puts the filled 5f levels of neptunium too high and the empty ones too low, so the real gap may be much wider than r²SCAN's, as it was by 1.5 to 2 eV in our tests of three dioxides.", "r²SCAN+U+rVV10 can choose the wrong magnetic order, or give one to a crystal that really has none."], "caution": "Some of these results are doubtful; see the notes after them.", "structure": {"cell": {"a": 5.921, "b": 7.659, "c": 6.183, "beta": 93.59}, "sites": [["Li", "2i", 0, 0.2213, 0], ["Mn", "1g", 0.5, 0, 0.5], ["Np", "1h", 0.5, 0.5, 0.5], ["Cl", "2m", 0.2343, 0, 0.1805], ["Cl", "2n", 0.2238, 0.5, 0.1609], ["Cl", "4o", 0.2668, 0.2485, 0.669]], "relaxed_in": "r²SCAN+U+rVV10 (U = 1.7 eV on Mn)", "starting_structure": "a calculated one from the Alexandria database"}, "values": {"refractive_index_at_long_wavelengths": 1.84, "electronic_permittivity": 3.38, "refractive_index_at_589_nm": 1.89, "refractive_index_at_589_nm_by_polarisation": {"at 36° from a": 1.85, "along b": 1.9, "at 40° from c": 1.91}, "birefringence_at_long_wavelengths": 0.057, "birefringence_at_589_nm": 0.063, "abbe_number": null, "onset_of_direct_absorption_at_1_per_μm_eV": 3.34, "onset_above_band_gap_eV": 0.73, "onset_of_direct_absorption_at_10_per_μm_eV": 4.28, "direct_absorption_at_589_nm_per_μm": 0, "efficiency_of_an_ideal_solar_cell_0.5_μm_thick_by_direct_absorption_percent": 2.9}, "ground_state": {"method": "r²SCAN+U+rVV10", "program": "dft", "energy_above_hull_meV_per_atom": 31, "magnetic_order": "antiferromagnetic"}, "notes_on_the_results": {"notes": ["Every transition is moved up by 1.12 eV, which makes the least direct gap 2.62 eV, as in HSE06. That is also its band gap, to within 0.02 eV.", "The transition across r²SCAN+U+rVV10's least direct gap is forbidden or nearly so: its Kane energy 2|p|²/m is under 0.01 eV. No transition at that point up to 3.0 eV higher has a mean Kane energy of 1 eV.", "Direct absorption that is under 1 per μm, but can still matter in a thick piece, begins at the least direct gap of 2.62 eV.", "Some polarisation reaches 1 per μm at 3.01 eV, but from 3.12 to 3.33 eV none does, and only at 3.48 eV do they all. The first polarisation lies along b and the last at 41° from a, 90° apart. In between, the strongest absorption falls back to 0.27 per μm, at 3.20 eV.", "Up to 10 eV, the mean ε₂, smoothed by 0.1 eV, has peaks of 1.1 at 4.4 eV, 1.3 at 5.2 eV, 2.5 at 6.0 eV and 2.7 at 8.4 eV.", "The mean index rises by 0.0399 from 656 to 486 nm, for an Abbe number of 22.2, which doesn't count, since the crystal absorbs at or near those wavelengths.", "Sunlight (AM1.5G) offers 4.9 mA/cm² above the band gap of 2.61 eV, of which a film 500 nm thick on a mirror, with no reflection at its front, absorbs 1.4. With only the radiative loss of a perfect absorber with that gap, a film's efficiency would be 2.9%.", "In a magnet one shift for all transitions is crude, and those within an ion's own shell, which colour many such crystals, are missing. With Np, spin–orbit coupling could lower the edge by anything from almost nothing to about 1.2 eV, and no value from this spectrum is corrected for that. If p, d or f levels of Np form a band edge, spin–orbit coupling mixes them, which can brighten a weak or forbidden transition, though not one that parity forbids, and can shrink the spread between polarisations. r²SCAN+U+rVV10 misplaces the f levels of Np, so the transitions from or to them are unreliable.", "A weaker band lies below the main absorption, and the onset at 1 per μm may be either's.", "The remaining notes are on the crystal's structure and ground state.", "The crystal's relaxation began in space group P-1 with 12 atoms in the primitive cell, and ended within 0.03 Å of the higher symmetry of space group P2/m."]}, "run_times": {"this_property": ["HSE06 single point with band energies, 2 runs (24 atoms, 18 k-points, bands at 8 k-points, spin-polarised): 9.8 to 10 min each on 32 vCPUs (Intel Xeon).", "PBEsol+U single point, 2 runs (24 atoms, 4 k-points, spin-polarised): 32 s to 3.7 min each on 4 vCPUs (Intel Xeon).", "PBEsol+U search for the lowest filling of the orbitals (24 atoms, 4 k-points, spin-polarised, light settings): 1.9 min on 4 vCPUs (Intel Xeon).", "r²SCAN+U+rVV10 single point with independent-particle optics, 2 runs (24 atoms, 80 k-points, spin-polarised): 4.6 min (1 k-point for the optics, 69 empty bands) and 54 min (138 empty bands, k·p interpolation between the k-points) on 16 vCPUs (Intel Xeon).", "Together these used 27 vCPU-hours."]}}